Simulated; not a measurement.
{"formula": "TaSe2", "space_group": "Fmm2", "property": "one free layer's structure and bands, and the energy to peel it off the crystal", "method": {"name": "r²SCAN+rVV10, with HSE06 for the gap that is marked so", "program": "dft", "known_error": "Layers with moments or a Hubbard U are all but untested against measurement, and in our tests of r²SCAN+rVV10 on others its exfoliation energies lay within the wide scatter of measurements for three crystals and 35% under the one measurement for a fourth, the gaps of 11 monolayers were on average a fifth narrower than tunnelling spectra give on a substrate (which itself narrows them), and the ionisation energies of three dichalcogenides were within 0.15 eV of the usual values on a substrate, so that with the narrow gaps their affinities came out 0.4 to 0.6 eV too large, while wide-gap BN's ionisation energy was 1.5 eV too small. Those tests were all without HSE06."}, "notes": ["The gap is called direct or indirect in the zone of the layer's magnetic cell.", "X lies along the layer's a, and Y along its b.", "Here k is in the reciprocal vectors of the layer's cell.", "The layer's other figures leave out spin–orbit coupling.", "The free layer keeps the order of spins that it has within the crystal, and no other was tried.", "The shortest contact between the crystal's layers is Se–Se.", "The layer was relaxed with about 14 Å of vacuum between its images, keeping its symmetry, and wasn't tested for distortions or unstable vibrations. Its cell is converged to about 0.3% by its stress, with any steps made between relaxations in fixed cells.", "The space group and the ground state are the bulk crystal's, as are the sizes of the errors in the later notes, though their warnings about the method hold for the layer too.", "The remaining notes are on the crystal's structure and ground state.", "The magnetic orders were compared without spin–orbit coupling, which is strong on Ta, and can change which is lowest.", "r²SCAN+rVV10 can choose the wrong magnetic order, or give one to a crystal that really has none."], "caution": "Some of these results are doubtful; see the notes after them.", "structure": {"free_layer": {"layer_group_in_its_standard_setting": "pm2m", "cell": {"a": 3.458, "b": 11.945, "gamma": 90.0}, "columns": ["element", "x", "y", "height_Å", "moment_within_its_sphere_μB"], "atoms": [["Ta", 0.0, 0.0422, 0.0, 0.13], ["Ta", 0.0, 0.5422, 0.0, -0.13], ["Ta", 0.5, 0.2909, 0.0, 0.42], ["Ta", 0.5, 0.7909, 0.0, -0.42], ["Se", 0.0, 0.2079, -1.674, 0.0], ["Se", 0.0, 0.7079, -1.674, 0.0], ["Se", 0.5, 0.4578, -1.659, 0.01], ["Se", 0.5, 0.9578, -1.659, -0.01], ["Se", 0.5, 0.4578, 1.659, 0.01], ["Se", 0.5, 0.9578, 1.659, -0.01], ["Se", 0.0, 0.2079, 1.674, 0.0], ["Se", 0.0, 0.7079, 1.674, 0.0]], "relaxed_in": "r²SCAN+rVV10"}, "bulk_crystal": {"cell": {"a": 3.463, "b": 13.163, "c": 5.955}, "sites": [["Ta", "4a", 0, 0, 0], ["Se", "8c", 0, 0.1266, 0.3329]], "relaxed_in": "r²SCAN+rVV10", "starting_structure": "a calculated one from the Open Quantum Materials Database"}}, "values": {"exfoliation_energy_meV_per_Å2": 20.9, "exfoliation_energy_meV_per_atom": 72, "exfoliation_energy_from_a_better_stacking_meV_per_Å2": 22.3, "layer_band_gap_eV": 0.31, "layer_gap_is_direct": null, "layer_least_direct_gap_eV": 0.38, "layer_least_direct_gap_at": "Γ", "layer_band_gap_hse06_eV": 0.66, "layer_band_gap_with_spin_orbit_eV": 0.16, "layer_ionisation_energy_eV": 5.69, "layer_electron_affinity_eV": 5.38, "layer_magnetic_order": "antiferromagnetic", "layer_thickness_between_outermost_nuclei_Å": 3.35, "layer_strain_when_freed_percent": {"least": -0.1, "greatest": 0.3}, "layer_spacing_in_the_crystal_Å": 6.58, "shortest_contact_between_layers_Å": 3.67}, "ground_state": {"method": "r²SCAN+rVV10", "program": "dft", "energy_above_hull_meV_per_atom": 0, "magnetic_order": "antiferromagnetic"}, "notes_on_the_results": {"notes": ["By an estimate from runs of rigid layers, the crystal would gain 1.5 meV/Å² by sliding its layers to another stacking.", "The layer's gap comes out indirect, with its valence top at a point near k = (0.12, 0.5) and its conduction bottom at a point 0.8 of the way from Γ to X, but by under 0.1 eV, too little for the method to settle.", "In HSE06, by the DFT code, at the same positions and without spin–orbit coupling, the layer's gap is 0.66 eV. The crystal's gap in HSE06 is 0.49 eV.", "In the DFT code's r²SCAN+rVV10, the layer's gap is 0.16 eV with spin–orbit coupling and 0.31 eV without. The gaps alone don't show whether it has inverted the bands. The run with the coupling was started with the spins along the layer's normal.", "The cell given is the layer's magnetic one, with 2 times the area of its chemical cell.", "The remaining notes are on the crystal's structure and ground state.", "The crystal's relaxation moved far from the starting structure.", "The crystal's relaxation began in space group Cmm2 with 6 atoms in the primitive cell, and ended within 0.03 Å of the higher symmetry of space group Fmm2.", "Calculated moments can open a gap as narrow as this crystal's in one that is really a metal, as r²SCAN's do in TaSe₂, though a real gap may also be wider."]}, "run_times": {"this_property": ["r²SCAN+rVV10 single point, 17 runs (12 atoms, 162 k-points, spin-polarised): 12 to 25 s each on 16 vCPUs (AMD EPYC), summing to 5.5 min.", "r²SCAN+rVV10 single point, 2 runs (12 atoms, 27 k-points, spin-polarised, cell with vacuum): 29 to 30 s each on 4 vCPUs (AMD EPYC).", "r²SCAN+rVV10 relaxation in a fixed cell, 4 runs (12 atoms, 27 k-points, spin-polarised, cell with vacuum): from 15 s (5 steps) to 22 s (4 steps) on 16 vCPUs (AMD EPYC), summing to 72 s.", "r²SCAN+rVV10 single point with band energies, 5 runs (12 atoms, spin-polarised, cell with vacuum): from 21 s (20 k-points, bands at 16 k-points) to 43 s (27 k-points, bands at 57 k-points) on 16 vCPUs (AMD EPYC), summing to 3.1 min.", "HSE06 single point with band energies (12 atoms, 10 k-points, bands at 7 k-points, spin-polarised, cell with vacuum): 1.9 min on 32 vCPUs (AMD EPYC).", "HSE06 single point with band energies, 3 runs (12 atoms, 24 k-points, spin-polarised): from 66 s (bands at 8 k-points) to 89 s (bands at 11 k-points) on 16 vCPUs (AMD EPYC), summing to 3.9 min.", "PBEsol+U single point, 2 runs (12 atoms, spin-polarised): 8 s (20 k-points) and 12 s (6 k-points, cell with vacuum) on 4 vCPUs (AMD EPYC).", "HSE06 single point (12 atoms, 10 k-points, spin-polarised, cell with vacuum): 28 s on 32 vCPUs (AMD EPYC).", "HSE06 single point (12 atoms, 24 k-points, spin-polarised): 31 s on 16 vCPUs (AMD EPYC).", "r²SCAN+rVV10+SOC single point with band energies, 2 runs (12 atoms, 20 k-points, cell with vacuum): 36 s (bands at 16 k-points) and 54 s (with a search for the band edges over many further k-points) on 16 vCPUs (AMD EPYC).", "Together these used 5.5 vCPU-hours."]}}